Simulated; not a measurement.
{"formula": "La2Pd4InP3", "space_group": "P-4m2", "property": "band gap", "method": {"name": "HSE06, without phonons or spin–orbit coupling, but for the values that name the coupling", "program": "dft", "known_error": "In our tests HSE06 closed several narrow gaps, of up to 0.3 eV, and an optical one of 0.75 eV. A zero can also be false where the real crystal has a lower symmetry."}, "values": {"band_gap_eV": 0.0, "band_gap_with_spin_orbit_eV": 0.0}, "structure": {"cell": {"a": 4.19, "c": 10.819}, "sites": [["La", "2g", 0, 0.5, 0.2302], ["Pd", "1a", 0, 0, 0], ["Pd", "1b", 0.5, 0.5, 0], ["Pd", "2g", 0, 0.5, 0.6525], ["In", "1c", 0.5, 0.5, 0.5], ["P", "1d", 0, 0, 0.5], ["P", "2g", 0, 0.5, 0.8714]], "relaxed_in": "r²SCAN", "starting_structure": "a calculated one from the Alexandria database"}, "ground_state": {"method": "r²SCAN", "program": "dft", "energy_above_hull_meV_per_atom": 118, "band_gap_eV": 0.0, "magnetic_order": "none"}, "notes_on_the_results": {"notes": ["When HSE06 is made self-consistent with spin–orbit coupling, there is still no gap."]}, "run_times": {"this_property": ["HSE06 single point with band energies (10 atoms, 147 k-points, bands at 8 k-points): 55 s on 16 vCPUs (AMD EPYC).", "r²SCAN+SOC single point with band energies (10 atoms, 128 k-points, with a search for the band edges over many further k-points): 18 s on 16 vCPUs (AMD EPYC).", "HSE06+SOC single point with band energies (10 atoms, 147 k-points, bands at 4 k-points): 7.4 min on 32 vCPUs (Intel Xeon).", "Together these used 4.3 vCPU-hours."]}}